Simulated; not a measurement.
{"formula": "Mo2CrSi", "space_group": "P4_2/mmc", "property": "plasma frequency and Fermi velocity", "method": {"name": "r²SCAN", "program": "The DFT code and BoltzTraP2 26.3.1", "known_error": "In our tests on 28 metals, its plasma frequencies missed the measured ones by 13% in the median and were mostly too high, most of all in the magnets Fe and FeSn, at 1.7 and 2.6 times the measured."}, "notes": ["BoltzTraP2 interpolated the bands from 180 irreducible k-points. The sums over the Fermi surface are at 300 K, without spin–orbit coupling. The plasma frequency is Drude's, unscreened. All electrons are taken to have one mean free path λ, which isn't calculated. Correlations that make electrons heavier are left out.", "These are the figures of the magnetic order that is given, and can change much with that order.", "The remaining notes are on the crystal's structure and ground state.", "r²SCAN puts the magnetic metals Cr, Fe and Co too low in energy beside many of their compounds, so one that has been made can seem unstable, most of all where that element is among its competing phases.", "r²SCAN can give a metal moments that are too large, or that the real one lacks, and can choose the wrong order."], "structure": {"cell": {"a": 4.858, "c": 4.728}, "sites": [["Mo", "4j", 0.253, 0, 0], ["Cr", "2f", 0.5, 0.5, 0.25], ["Si", "2c", 0, 0.5, 0]], "relaxed_in": "r²SCAN", "starting_structure": "a calculated one from the Open Quantum Materials Database"}, "values": {"plasma_frequency_eV": 4.56, "rms_fermi_velocity_1e5_m_per_s": 4.81, "resistivity_times_mean_free_path_1e-16_ohm_m2": 11.6, "lowest_plasma_frequency_eV": 4.51, "highest_plasma_frequency_eV": 4.65, "resistivity_times_mean_free_path_along_best_axis_1e-16_ohm_m2": 11.2, "resistivity_times_mean_free_path_along_worst_axis_1e-16_ohm_m2": 11.8}, "ground_state": {"method": "r²SCAN", "program": "dft", "energy_above_hull_meV_per_atom": 63, "magnetic_order": "antiferromagnetic"}, "notes_on_the_results": {"notes": ["The plasma frequency is 4.51 eV in the ab plane and 4.65 along c, with a root mean square of 4.56. On their own k-mesh, these sums have 0.48 states per eV and atom at the Fermi level.", "The resistivity times λ is 11.8 × 10⁻¹⁶ Ω m² in the ab plane and 11.2 along c, with a harmonic mean of 11.6."]}, "run_times": {"this_property": ["r²SCAN single point with band energies, 3 runs (8 atoms, 896 k-points, spin-polarised): from 13 s (bands at 180 k-points) to 50 s (bands at 320 k-points) on 16 vCPUs, summing to 90 s.", "BoltzTraP2, band interpolation and Boltzmann transport, 2 runs (8 atoms, 12 bands): 6 s (75 irreducible k-points) and 8 s (180 irreducible k-points) on 4 vCPUs (Intel Xeon).", "Together these used 25 vCPU-minutes."]}}